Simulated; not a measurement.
{"formula": "CsMnGa2(PO4)3·2H2O", "space_group": "C2/c", "property": "lattice thermal conductivity", "of": {"temperature_K": 300}, "method": {"name": "the phonons' Boltzmann equation with three-phonon, four-phonon and isotope scattering but none by spins, and wave-like tunnelling between branches, on forces from r²SCAN+U", "program": "The DFT code, and phono3py 4.13, with our own scripts for the force constants, the four-phonon rates and the isotopes' scattering", "known_error": "In our test of r²SCAN near 300 K on 44 crystals that are bonded in three dimensions, it lay typically 13% above single crystals' measured values and 50% above polycrystals', and one in ten was off by a factor of 2. None of those was a metal or a magnet, or held hydrogen. Our first tests had four-phonon rates from the quartic constants alone. With this record's method, on r²SCAN's or r²SCAN+rVV10's forces from the DFT code, 68 crystals' conductivities near 300 K lay a median of 12% above their measured values, and missed them by a factor of 1.3 on average. Most of those have no molecular ion."}, "notes": ["The conductivity is a mean over directions, for the perfect lattice as it is at 0 K, whether or not that survives to this temperature.", "The force constants were fitted to the forces in 70 randomly displaced supercells, with Born charges found by perturbation theory with PBEsol+U, on the crystal as relaxed in that, with a U of 3.9 eV on Mn.", "The forces are those of the ferromagnetic state that was calculated, at 0 K. Heat that the spins carry is left out, and so is their scattering of phonons. That scattering would lower the lattice's part, above all where the spins are disordered. In our test at 300 K, MnF₂, MnO and MnTe, and NiO and Fe₂O₃ with a U, came out at 0.7 to 1.4 times their measured conductivities, but Cr₂O₃ at 3.4 times.", "The strongest bonds set the cubic forces' share, which says little of a loosely held atom.", "The carriers' medians are weighted by the heat that each mode carries, and that of the free path needn't be the product of the other two. These medians follow whichever modes still carry the heat, so more scattering can raise them.", "Branches are counted from the lowest at each wavevector.", "The phonons' mesh has 90 wavevectors, and a listed mode's share of the heat is that of all its equivalent wavevectors together. The modes nearest Γ also stand for the longer waves that the mesh misses, so their shares, and those of the lowest frequencies, depend on the mesh.", "Tunnelling between branches is in the conductivity, and is left out of the shares of the heat and of the medians.", "Hydrogen's zero-point motion is large, and its effect on the force constants is left out. In our test, r²SCAN gave LiH 1.5 times its measured conductivity, and NaH 3 times a pressed pellet's.", "The heat capacity and the diffusivity too are the vibrations' alone.", "Wavevectors q are in the reciprocal axes of the conventional cell.", "The remaining notes are on the crystal's structure and ground state.", "In our tests on oxides of divalent Mn or Ni, the gap in r²SCAN with a U was mostly too narrow, by up to 1.8 eV.", "r²SCAN+U can choose the wrong magnetic order, or give one to a crystal that really has none."], "caution": "The crystal's structure or ground state is in some doubt; see the notes after the results.", "values": {"conductivity_W_per_m_K": 1.8, "conductivity_by_axis_W_per_m_K": {"a": 1.8, "b": 1.5, "c": 2.1}, "principal_conductivities_W_per_m_K": [1.5, 1.6, 2.2], "isotopically_pure_conductivity_W_per_m_K": 1.8, "conductivity_in_100_nm_grains_W_per_m_K": 1.4, "conductivity_by_axis_within_one_100_nm_grain_W_per_m_K": {"a": 1.5, "b": 1.3, "c": 1.7}, "frequency_below_which_heat_is_carried_in_100_nm_grains_cm-1": {"50%": 64, "90%": 233}, "percent_of_heat_by_the_lowest_three_branches_in_100_nm_grains": 42, "lattice_thermal_diffusivity_mm2_per_s": 0.8, "isochoric_heat_capacity_MJ_per_m3_K": 2.18, "heat_carriers": {"median_free_path_nm": 19, "median_speed_km_per_s": 2.2, "median_lifetime_ps": 6.4, "percent_of_heat_capacity_that_carries_half_the_heat": 0.5}, "frequency_below_which_heat_is_carried_cm-1": {"50%": 43, "90%": 202}, "percent_of_heat_by_frequency_cm-1": {"0 to 50": 53, "50 to 100": 24, "100 to 150": 8, "150 to 200": 5, "200 to 250": 4, "250 to 300": 2, "over 300": 4}, "percent_of_heat_by_branch": {"1": 26, "2": 22, "3": 5, "4": 0, "5": 3, "6": 6, "7 to 150": 38}, "modes_that_carry_the_most_heat": [{"branch": 1, "at": "q = (0, 0, 1/5)", "equivalent_wavevectors": 2, "frequency_cm-1": 23, "speed_km_per_s": 2.8, "lifetime_ps": 52, "percent_of_heat": 7.4}, {"branch": 2, "at": "q = (0, 1/3, 0)", "equivalent_wavevectors": 2, "frequency_cm-1": 30, "speed_km_per_s": 2.5, "lifetime_ps": 25, "percent_of_heat": 4.3}, {"branch": 2, "at": "q = (0, 0, 1/5)", "equivalent_wavevectors": 2, "frequency_cm-1": 26, "speed_km_per_s": 3.4, "lifetime_ps": 19, "percent_of_heat": 3.8}, {"branch": 1, "at": "q = (1/3, 0, −1/5)", "equivalent_wavevectors": 2, "frequency_cm-1": 27, "speed_km_per_s": 2.7, "lifetime_ps": 27, "percent_of_heat": 3.7}, {"branch": 1, "at": "q = (1/3, 0, 0)", "equivalent_wavevectors": 2, "frequency_cm-1": 24, "speed_km_per_s": 2.5, "lifetime_ps": 27, "percent_of_heat": 3.4}, {"branch": 6, "at": "q = (0, 1/3, 0)", "equivalent_wavevectors": 2, "frequency_cm-1": 59, "speed_km_per_s": 4.5, "lifetime_ps": 5.7, "percent_of_heat": 3.2}, {"branch": 2, "at": "q = (1/3, 0, −1/5)", "equivalent_wavevectors": 2, "frequency_cm-1": 28, "speed_km_per_s": 2.6, "lifetime_ps": 24, "percent_of_heat": 3.2}, {"branch": 1, "at": "q = (0, 1/3, 0)", "equivalent_wavevectors": 2, "frequency_cm-1": 29, "speed_km_per_s": 2.4, "lifetime_ps": 19, "percent_of_heat": 3.2}], "heat_capacity_weighted_anharmonic_linewidth_percent_of_frequency": 2.8, "cubic_forces_at_classical_thermal_displacements_percent_of_harmonic": 15, "four_phonon_percent_of_heat_carrying_phonons_scattering": 10, "tunnelling_percent_of_conductivity": 26}, "structure": {"cell": {"a": 13.51, "b": 10.38, "c": 8.91, "beta": 108.99}, "sites": [["Cs", "4e", 0, 0.1397, 0.25], ["Mn", "4e", 0, 0.7836, 0.25], ["Ga", "8f", 0.1705, 0.4256, 0.5756], ["H", "8f", 0.1654, 0.1212, 0.007], ["H", "8f", 0.1578, 0.2671, 0.0522], ["P", "4e", 0, 0.5047, 0.25], ["P", "8f", 0.2111, 0.1286, 0.6713], ["O", "8f", 0.0561, 0.4157, 0.3888], ["O", "8f", 0.0747, 0.4018, 0.7046], ["O", "8f", 0.0995, 0.1064, 0.6666], ["O", "8f", 0.1186, 0.1953, 0.9898], ["O", "8f", 0.208, 0.4118, 0.1664], ["O", "8f", 0.2295, 0.0477, 0.5376], ["O", "8f", 0.2369, 0.2721, 0.6575]], "relaxed_in": "r²SCAN+U (U = 1.7 eV on Mn)", "starting_structure": "a measured one from the Crystallography Open Database"}, "ground_state": {"method": "r²SCAN+U", "program": "dft", "energy_above_hull_meV_per_atom": 0, "magnetic_order": "ferromagnetic", "kind_of_order_is_decided_in_this_method": false}, "notes_on_the_results": {"notes": ["The isotopes' scattering is by Tamura's formula, with each atom's density of modes from our own sum over 6,666 wavevectors, in place of phono3py's widths.", "The four-phonon rates are our own sum of the golden rule. Beside the quartic constants, their amplitude has the cubic ones in second order, which cancel much of the quartic term where stiff bonds swing.", "Resonances, which the three-phonon rates already count, are subtracted from the four-phonon ones, and a rate that then falls below zero is set to zero.", "The direction of the lowest principal value lies along b.", "The conductivity may not be converged, since the mesh of phonons has only 90 wavevectors.", "The value along c is rough, since in the relaxation-time approximation it changes by 21% between a coarser mesh of phonons and this one.", "The conductivity would be 9% higher without four-phonon scattering, and unchanged in the relaxation-time approximation.", "Our own correction for the longest sound waves, which phono3py's mesh samples poorly, gives 15% of the conductivity.", "The grains' walls are taken to scatter every phonon. The conductivity in grains includes 0.45 W/(m K) of tunnelling, which was calculated again with the walls' scattering added to the modes' widths. The values by axis within one grain include tunnelling.", "Tunnelling isn't calculated again for the mean values without four-phonon scattering and with one isotope of each element, but is held at 0.45 W/(m K).", "By the fitted force constants, the lowest optical mode at Γ is 48 cm⁻¹, with 95% of its kinetic energy on Cs; and the lowest mode of the waves that double the cell, at the zone-boundary point q = (1, 0, 0), is 42 cm⁻¹, with 63% of its kinetic energy on Cs and 19% on O. A mode can be low because its atoms are heavy, so these shares needn't show which atom is held most loosely.", "A separate calculation of its harmonic spectrum, by frozen waves, found no imaginary mode at its own wavevectors.", "The remaining notes are on the crystal's structure and ground state.", "The magnetic order is undecided, since the lowest states are too close to rank with confidence.", "The gap depends on the order: in r²SCAN+U and on the same k-points, another state, with opposed spins and no net moment, has a gap that is 0.06 eV wider."]}, "run_times": {"this_property": ["Drawing of randomly displaced supercells: 12 s on 4 vCPUs (AMD EPYC).", "r²SCAN+U single point, 74 runs (spin-polarised): from 21 s (150 atoms, 2 k-points) to 4.1 min (250 atoms, 4 k-points) on 16 vCPUs, summing to 88 min.", "PBEsol+U single point, 2 runs (50 atoms, spin-polarised): 14 s (18 k-points) and 42 s (72 k-points) on 16 vCPUs (Intel Xeon).", "PBEsol+U relaxation (50 atoms, 18 k-points, spin-polarised, 7 steps): 42 s on 16 vCPUs (Intel Xeon).", "PBEsol+U single point with band energies, 2 runs (50 atoms, 72 k-points, spin-polarised): 37 s (bands at 15 k-points) and 1.8 min (bands at 69 k-points) on 16 vCPUs (Intel Xeon).", "PBEsol+U DFPT permittivity and Born charges with their ground state (50 atoms, 18 k-points, further k-points of its own for the field's response, spin-polarised): 3.1 min on 16 vCPUs (Intel Xeon).", "phono3py and our own script, phonon Boltzmann transport with three-phonon scattering and randomly sampled four-phonon processes, after a fit of force constants to given forces (50 atoms, 90 three-phonon q-points): 58 min on 16 vCPUs (AMD EPYC).", "Together these used 41 vCPU-hours."]}}